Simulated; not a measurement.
{"formula": "SrSnGe2S6", "space_group": "C2/c", "property": "refractive index and optical absorption", "method": {"name": "r²SCAN+rVV10 by independent particles, moved to HSE06's gap, without excitons, local fields, phonons or spin–orbit coupling", "program": "dft", "known_error": "In our tests on 54 crystals with direct gaps over 1.2 eV, it missed the refractive index measured below the gap by 3% on average, while Abbe numbers were about a quarter too high, and absorption near the edge was often only half the measured."}, "notes": ["The onsets share the error of HSE06's gap. In our tests on 150 semiconductors to which it gave 1 to 4 eV, HSE06 missed the measured gap by 0.3 eV on average, and was up to about 1 eV too narrow in ionic ones.", "Coordinates of k are in the reciprocal axes of the conventional cell.", "The remaining notes are on the crystal's structure and ground state.", "The gap in r²SCAN+rVV10 is typically 20 to 30% too narrow, by our tests."], "values": {"refractive_index_at_long_wavelengths": 2.54, "electronic_permittivity": 6.47, "refractive_index_at_589_nm": 2.86, "refractive_index_at_589_nm_by_polarisation": {"at 31° from a": 2.71, "along b": 2.76, "at 14° from c": 3.09}, "birefringence_at_long_wavelengths": 0.122, "birefringence_at_589_nm": 0.376, "abbe_number": null, "onset_of_direct_absorption_at_1_per_μm_eV": 2.26, "onset_above_band_gap_eV": 0.21, "onset_of_direct_absorption_at_10_per_μm_eV": 2.74, "direct_absorption_at_589_nm_per_μm": 0, "efficiency_of_an_ideal_solar_cell_0.5_μm_thick_by_direct_absorption_percent": 15.9}, "structure": {"cell": {"a": 13.066, "b": 11.528, "c": 6.978, "beta": 107.05}, "sites": [["Sr", "4e", 0, 0.1149, 0.25], ["Sn", "4e", 0, 0.7066, 0.25], ["Ge", "8f", 0.2131, 0.4138, 0.2334], ["S", "8f", 0.1104, 0.0961, 0.6762], ["S", "8f", 0.1429, 0.448, 0.4947], ["S", "8f", 0.1512, 0.2454, 0.1221]], "relaxed_in": "r²SCAN+rVV10", "starting_structure": "a calculated one from the Alexandria database"}, "ground_state": {"method": "r²SCAN+rVV10", "program": "dft", "energy_above_hull_meV_per_atom": 94, "magnetic_order": "none"}, "notes_on_the_results": {"notes": ["Every transition is moved up by 0.56 eV, which makes the least direct gap 2.14 eV, as in HSE06. The band gap in HSE06 is 2.05 eV, and without phonons nothing is absorbed between the two.", "The transition across r²SCAN+rVV10's least direct gap, at a point near k = (0.87, 0, 0.06), is forbidden or nearly so: its Kane energy 2|p|²/m is under 0.01 eV. The first transition at that point whose mean Kane energy is 1 eV or more lies 1.58 eV higher.", "Some polarisation reaches 1 per μm at 2.24 eV, and at 2.42 eV all of them do, a spread of 0.17 eV. The first polarisation lies at 21° from c and the last at 37° from a, 89° apart.", "Up to 9 eV, the mean ε₂, smoothed by 0.1 eV, has a peak of 8.8 at 5.0 eV.", "The mean index rises by 0.2147 from 656 to 486 nm, for an Abbe number of 8.7, which doesn't count, since the crystal absorbs at or near those wavelengths.", "Sunlight (AM1.5G) offers 13.4 mA/cm² above the band gap of 2.05 eV, of which a film 500 nm thick on a mirror, with no reflection at its front, absorbs 9.9 by direct transitions. With only the radiative loss of a perfect absorber with that gap, a film's efficiency would be 15.9%."]}, "run_times": {"this_property": ["HSE06 single point with band energies (20 atoms, 24 k-points, bands at 5 k-points): 28 s on 32 vCPUs (Intel Xeon).", "r²SCAN+rVV10 single point with independent-particle optics (20 atoms, 36 k-points, 190 bands, k·p interpolation between the k-points): 39 s on 16 vCPUs (AMD EPYC).", "r²SCAN+rVV10 single point with independent-particle optics (20 atoms, 36 k-points, 1 k-point for the optics, 45 empty bands): 17 s on 16 vCPUs (AMD EPYC).", "Together these used 30 vCPU-minutes."]}}